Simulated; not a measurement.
{"material": "amorphous Ta₆₇La₃₃ oxide", "family": "optical oxide films and glasses", "design": {"base": "Ta", "second": "La", "second_percent": 33, "third": null, "third_percent": 0, "fourth": null, "fourth_percent": 0}, "nominal_atomic_percent": {"La": 10.41, "O": 68.45, "Ta": 21.14}, "method": "One cell of this glass, which learned potentials quenched from the melt and DFT then relaxed. One cell's values scatter about the glass's. Springs kept the hot anions from pairing. So fast a quench leaves more disorder than a real glass has, and the composition may really crystallise or unmix. VASP then calculated the cells in r²SCAN+rVV10 at one k-point, without spin. A cell counts as relaxed if no force is over 0.15 eV/Å. A learned potential proposes how the ions follow a strain or a field, and directions in which it slides are pinned. That can leave one cell's modulus a fifth too high. The moduli are Voigt's averages, an upper bound. Neighbours are counted within 1.32 times the cation's usual distance to its three nearest anions, and their means are over the cations. The mean bond length averages each kind of bond's median. The formation energy is from the elements' crystals and molecules, whose runs had their own cutoff and k-meshes, with no correction. The electrons' responses are plain r²SCAN's. The spectrum is of independent electrons on a finer mesh, with the empty bands raised by HSE06's shift. Tauc's line is fitted where α is 30,000 to 200,000 per cm, and no gap is given where it ends well below the cells' lowest transitions. The index is at 633 nm, from ε∞ in a finite field, with that spectrum's dispersion.", "check_against_measurements": {"summary": "Against measurements on dense films and bulk glasses of oxides and oxynitrides, this method's mean error, and its root-mean-square error in a change, were: density 1% low and 5% (45 cases); Young's modulus 18% low and 21% (29 cases); index 1% high and 3% (34 cases); dielectric constant κ 3% low and 37% (76 cases); Tauc gap 13% low and 23% (31 cases, and 1 with no value). Over amorphous materials of all sorts, they were 1% high and 2% for 50 bond lengths, and 1% high and 13% for 53 coordination numbers. No formation energy or thermal conductivity was compared.", "properties": {"density": {"bar": "met", "least_change_taken_as_resolved": "12%"}, "Young's modulus": {"bar": "missed, with an error in a change of 21% (23% among films), against a bar of 11% and 64% for predicting no change", "least_change_taken_as_resolved": "26%"}, "refractive index": {"bar": "missed, with an error in a change of 4.1% among films, against a bar of 3.5% and 19% for predicting no change", "least_change_taken_as_resolved": "7%"}, "dielectric constant κ": {"bar": "missed, with an error in a change of 37% (45% among films), against a bar of 15% and 90% for predicting no change", "least_change_taken_as_resolved": "57%"}, "Tauc gap": {"bar": "missed, with an error in a change of 23%, against a bar of 9% and 39% for predicting no change", "least_change_taken_as_resolved": "26%"}, "mean bond length": {"bar": "missed, with an error in a change of 2.7% among films, against a bar of 2% and 22% for predicting no change", "least_change_taken_as_resolved": "4%"}, "mean coordination number": {"bar": "missed, with an error in a change of 13% (15% among films), against a bar of 10% and 69% for predicting no change", "least_change_taken_as_resolved": "17%"}}}, "known_limit": "In the comparison with measurements, five of nine films with much La or Zr had a calculated κ of 1.6 to 1.8 times the measured one, though two of LaLuO₃ had a third too little. So a rise in κ that comes from adding either may not be real.", "atoms_in_the_cell": {"La": 10, "O": 70, "Ta": 22}, "density_g_per_cm3": 6.805, "youngs_modulus_gpa": 57.117, "mean_coordination": 6.0, "mean_bond_length_angstrom": 2.156, "formation_energy_ev_per_atom": -3.259, "static_dielectric_constant": 16.235, "refractive_index": 1.982, "tauc_gap_ev": 5.15, "bulk_modulus_gpa": 53.892, "shear_modulus_gpa": 21.58, "electronic_dielectric_constant": 3.794, "hse06_gap_between_levels_at_gamma_ev": 5.135, "failures": [], "structure_from_the_learned_potential": {"cubic_cell_side_angstrom": 11.756, "positions_angstrom": {"La": [[3.513, 6.027, 7.249], [2.689, 1.926, 5.573], [1.653, 0.875, 11.282], [6.76, 3.354, 10.828], [8.847, 5.673, 4.578], [3.634, 11.273, 2.739], [6.779, 2.867, 6.803], [9.353, 9.535, 7.357], [0.129, 6.14, 2.522], [6.475, 7.063, 9.944]], "O": [[2.391, 4.521, 5.474], [1.134, 11.728, 9.203], [1.341, 3.12, 10.625], [5.831, 6.33, 7.582], [8.185, 0.924, 2.552], [7.379, 5.467, 0.055], [8.045, 3.424, 4.192], [8.819, 9.506, 4.534], [10.763, 11.429, 7.41], [11.205, 4.992, 7.711], [7.766, 8.1, 11.648], [7.868, 7.595, 2.641], [5.031, 4.022, 5.536], [2.702, 6.182, 3.042], [1.168, 6.494, 6.635], [3.164, 9.238, 4.564], [2.232, 11.005, 6.627], [2.273, 9.336, 11.148], [10.046, 7.497, 0.628], [3.108, 1.449, 1.307], [7.2, 8.678, 7.859], [5.396, 8.087, 2.993], [10.236, 7.391, 7.355], [4.532, 3.48, 0.167], [4.972, 4.711, 9.636], [11.207, 9.773, 0.206], [5.52, 1.317, 2.344], [10.642, 1.704, 3.925], [4.244, 8.47, 6.986], [0.455, 8.632, 2.785], [2.391, 5.378, 11.031], [5.248, 10.716, 0.79], [11.273, 4.814, 4.645], [10.32, 4.019, 10.03], [9.403, 9.429, 9.741], [10.788, 10.821, 2.971], [6.297, 1.463, 9.045], [3.832, 11.283, 10.18], [1.487, 11.068, 1.552], [7.244, 7.366, 5.213], [3.202, 3.099, 3.437], [11.444, 9.55, 5.674], [4.169, 7.633, 11.13], [1.648, 0.675, 3.811], [0.269, 9.026, 8.35], [9.386, 5.38, 2.253], [0.634, 2.699, 6.344], [4.87, 11.014, 7.634], [4.341, 1.89, 7.271], [1.162, 7.362, 0.56], [2.261, 7.35, 8.915], [6.674, 10.509, 2.919], [8.621, 4.577, 6.656], [0.127, 6.391, 9.919], [7.971, 3.446, 8.836], [2.523, 4.296, 8.441], [3.564, 2.011, 9.898], [4.222, 0.005, 4.96], [5.743, 9.358, 10.08], [0.02, 1.474, 1.204], [8.366, 10.665, 0.567], [8.527, 6.199, 9.19], [6.932, 1.299, 0.044], [8.026, 1.136, 5.688], [10.436, 7.337, 4.032], [5.866, 9.524, 5.32], [11.626, 4.716, 0.75], [3.055, 8.939, 1.892], [4.33, 6.61, 4.935], [5.172, 4.453, 2.705]], "Ta": [[7.026, 8.943, 3.814], [0.541, 4.508, 6.126], [8.747, 1.758, 4.121], [1.044, 9.276, 1.078], [4.648, 0.806, 8.761], [0.176, 4.595, 10.757], [10.701, 9.198, 4.08], [3.617, 7.844, 3.377], [9.34, 9.223, 11.52], [4.052, 4.794, 4.161], [3.328, 3.905, 10.056], [4.384, 9.776, 11.142], [6.098, 7.915, 6.636], [4.372, 2.716, 1.882], [6.99, 0.018, 1.33], [3.997, 10.291, 6.117], [0.661, 10.777, 7.752], [0.069, 0.64, 2.81], [8.462, 6.564, 1.158], [9.275, 4.75, 8.436], [2.358, 7.298, 10.775], [0.137, 7.091, 8.091]]}}, "structure_relaxed_by_dft": {"cubic_cell_side_angstrom": 11.656, "positions_angstrom": {"La": [[3.447, 5.964, 7.126], [2.828, 1.997, 5.543], [1.568, 0.83, 11.139], [6.76, 3.423, 10.643], [8.778, 5.578, 4.505], [3.662, 11.238, 2.743], [6.725, 2.764, 6.672], [9.182, 9.507, 7.273], [0.219, 6.004, 2.595], [6.293, 7.051, 9.87]], "O": [[2.334, 4.532, 5.322], [1.089, 11.619, 9.038], [1.25, 3.07, 10.479], [5.756, 6.196, 7.456], [8.208, 0.919, 2.567], [7.164, 5.495, 0.103], [7.982, 3.276, 4.334], [8.848, 9.45, 4.584], [10.59, 11.375, 7.262], [11.102, 4.898, 7.725], [7.625, 8.107, 11.557], [7.949, 7.667, 2.592], [4.888, 3.908, 5.438], [2.749, 6.155, 2.919], [1.062, 6.437, 6.535], [3.208, 9.22, 4.42], [2.243, 10.902, 6.534], [2.129, 9.253, 11.017], [9.936, 7.412, 0.439], [3.145, 1.395, 1.194], [7.077, 8.545, 7.835], [5.457, 8.069, 2.906], [10.018, 7.283, 7.37], [4.435, 3.477, 0.041], [4.863, 4.663, 9.423], [11.063, 9.721, 0.261], [5.454, 1.314, 2.456], [10.646, 1.638, 4.005], [4.178, 8.35, 6.873], [0.608, 8.524, 2.84], [2.306, 5.3, 10.885], [5.26, 10.694, 0.831], [11.133, 4.663, 4.66], [10.119, 4.032, 10.062], [9.277, 9.442, 9.619], [10.762, 10.696, 2.993], [6.25, 1.33, 9.203], [3.726, 11.176, 10.238], [1.469, 10.982, 1.597], [7.252, 7.307, 5.141], [3.133, 3.169, 3.22], [11.499, 9.464, 5.698], [4.041, 7.522, 11.039], [1.745, 0.747, 3.801], [0.184, 8.972, 8.284], [9.287, 5.331, 2.193], [0.741, 2.603, 6.353], [4.844, 10.837, 7.642], [4.459, 1.818, 7.25], [1.122, 7.275, 0.606], [2.194, 7.291, 8.769], [6.702, 10.51, 2.951], [8.453, 4.638, 6.603], [0.112, 6.384, 9.875], [7.993, 3.229, 8.652], [2.387, 4.245, 8.267], [3.404, 1.946, 9.718], [4.295, 0.049, 4.972], [5.603, 9.3, 10.088], [0.038, 1.521, 1.237], [8.265, 10.705, 0.489], [8.262, 5.984, 9.23], [6.797, 1.569, 0.254], [7.982, 0.947, 5.713], [10.419, 7.242, 4.036], [5.866, 9.449, 5.293], [11.569, 4.628, 0.825], [3.205, 8.943, 1.68], [4.372, 6.589, 4.799], [5.232, 4.406, 2.627]], "Ta": [[7.07, 8.924, 3.799], [0.549, 4.41, 6.131], [8.757, 1.63, 4.187], [1.011, 9.197, 1.072], [4.623, 0.712, 8.788], [0.125, 4.559, 10.708], [10.734, 9.098, 4.106], [3.669, 7.832, 3.238], [9.202, 9.206, 11.391], [4.037, 4.784, 4.013], [3.236, 3.842, 9.893], [4.268, 9.66, 11.215], [6.038, 7.787, 6.539], [4.37, 2.701, 1.767], [6.93, 0.113, 1.361], [3.989, 10.208, 6.071], [0.593, 10.687, 7.574], [0.157, 0.633, 2.81], [8.381, 6.546, 1.103], [9.161, 4.687, 8.357], [2.229, 7.223, 10.642], [0.076, 7.047, 8.026]]}}, "run_times": ["melt and quench on the learned potential PET-MAD-S 1.6 (with VASP's single points, to correct its pressure), 6 runs (101 to 102 atoms): 5,634 to 8,722 s each on 4 vCPUs (AMD EPYC, Intel Xeon).", "r²SCAN+rVV10 relaxation in VASP, 6 runs (101 to 102 atoms): 868 to 3,429 s each on 16 vCPUs (AMD EPYC, Intel Xeon).", "r²SCAN response to a field in VASP, 4 runs (101 to 102 atoms): 1,602 to 4,340 s each on 16 vCPUs (AMD EPYC, Intel Xeon).", "r²SCAN+rVV10 force constants in VASP, 4 runs (101 to 102 atoms): 733 to 1,393 s each on 16 vCPUs (AMD EPYC, Intel Xeon).", "r²SCAN+rVV10 elastic constants in VASP, 6 runs (101 to 102 atoms): 1,187 to 3,000 s each on 16 vCPUs (AMD EPYC, Intel Xeon).", "HSE06 levels in VASP, 4 runs (101 to 102 atoms): 436 to 730 s each on 16 vCPUs (AMD EPYC).", "r²SCAN optical spectrum in VASP, 4 runs (101 to 102 atoms): 725 to 1,648 s each on 16 vCPUs (AMD EPYC)."]}